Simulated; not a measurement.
{"film": "amorphous In–Ga–Zn oxide (In:Ga:Zn = 1:4:1)", "defect": "one added H", "method": "Plane-wave PAW DFT in VASP 6.6.1, with the potentials In_d, Ga_d_GW, Zn, O and H, at 450 eV, in a periodic amorphous cell of about 72 metal atoms, made self-consistent at the one k-point (¼, ¼, ¼). Each run begins with a rough one in PBEsol, which in a charged cell gives a BRMIX warning, as it starts from neutral atoms. Every run is a single point at a structure that r²SCAN relaxed in our DFT code, in a cell that a learned potential had quenched. A defect's structure is a minimum from a search about one site. It needn't be the lowest there, nor its charge the stable one. The cell has one defect for about 100 O, and a uniform background cancels any charge. Its O are matched to the perfect film's by the least movement, which also names any vacant site, and a distance from the defect is from the nearest of that site and its H. r²SCAN and LAK are meta-GGAs, and HSE06 is a screened hybrid. A shift is a core electron's binding energy, as XPS sees it, less its element's mean in the perfect cell. An initial-state shift has no hole, and is that of the depth of r²SCAN's 1s level, for the metals too. A shift with the hole comes from the cost in total energy of taking an electron from one atom's O 1s, In 3d, Ga 2p or Zn 2p shell and out of the cell, while the valence electrons relax, without spin, and the atoms and the other core electrons are held. That cost less the 1s level's depth is set against its mean over eight O, or two atoms of that metal, drawn at random from the perfect cell, and the difference is added to the initial-state shift. A defect's cell is aligned with the perfect one on the levels of the half of the atoms that lie furthest from the defect. The atoms described are any hydroxyl's O, the nearest metal to any H on metal and, where electrons are trapped, the nearby metal or pair of metals whose spheres gain most s electrons in r²SCAN. Beside an H, those must also match the metals that hold the electrons in our DFT code. If that leaves no O or no metal, the most changed one is added, which is that within 4 Å whose 1s level the defect moves most, up or down. In, Ga and Zn count as bonded to O within 2.65, 2.35 and 2.5 Å, and to H within 2.45, 2.2 and 2.25, and H to O within 1.3.", "film's_making": "The film is modelled by 8 cubic, periodic and stoichiometric cells of 174 atoms, with no surface and no hydrogen of their own. A learned potential cooled each from a melt, at 10 K/ps from 1,900 to 700 K, at no pressure. r²SCAN relaxed the cells to zero pressure, though a cube keeps a shear stress of about 1 GPa, and aged them: it put a vacancy (neutral, and +2) or a proton at each O, or a hydride beside each metal atom, relaxed, undid that and relaxed again, and kept any form that was over 0.04 eV lower with no O–O or metal–metal bond. A wider search can still find lower ones. A sputtered or ALD film isn't made so, and its structure may differ.", "known_errors": "An initial-state shift can have the wrong sign beside a defect: in our first 450 or so defects, r²SCAN's hole added 0.4 to 1.0 eV at a hydroxyl, and took 0.3 to 1.0 eV from a metal with trapped electrons, 0.2 ± 0.1 from a hydride's metal and 0.1 ± 0.2 from an O beside a vacancy. Beside a charged defect that was alone, with no free carriers, the shifts would be roughly 0.2 eV higher for each positive charge and lower for each negative one, which can be 100% of them, and that isn't added. The few drawn atoms leave the zero of the shifts with a hole unsure by about 0.04 eV, or 8% of a shift of 0.5 eV. In five defects' cells, a cutoff of 600 eV or four k-points moved r²SCAN's shifts by at most 0.01 eV, or 2% of their mean size. Between gases, such shifts were within about 5% of those of PySCF with all electrons, though each metal had only two or three gases. No larger cell was tried, and no second code has repeated a film.", "lab_check": "Against hydroxyls' measured O 1s shifts in eight crystalline hydroxides and oxyhydroxides, r²SCAN's were 14% (0.16 eV) off on average, mostly too small, which passes our bar of 25%. LAK's and HSE06's were 12% off. In amorphous InGaZnO₄, ZnGa₂O₄ and ZnAl₂O₄, seven separations of O 1s from a metal's line, less the same in that metal's own oxide, were 92% (0.23 eV) off in r²SCAN, which misses that bar, though the sources themselves scatter by 0.1 to 0.3 eV. The shifts of metal–metal bonds in GaSe and InSe had the right sign and were 33% too small, but are too few for a test. No shift at a vacancy or a hydride was checked.", "series": "XPS shifts: added H atoms in amorphous In–Ga–Zn oxide (In:Ga:Zn = 1:4:1)", "cell": {"name": "cell 5, site 144", "atoms_with_no_defect": "In12 Ga48 Zn12 O102", "side_Å": 12.86, "film's_density_g/cm³": 5.53}, "charge": "−1", "hydrogen_is": "H on metal", "atoms_within_4_Å_of_the_defect_or_described_below,_by_their_numbers_in_this_cell,_xyz_in_Å": "H 174: 0.00 0.00 0.00; Zn 69: 1.26 -1.06 -0.15; Zn 71: -1.37 -0.98 0.13; O 103: 0.96 -0.03 -2.21; Ga 28: 1.21 1.71 -1.59; O 144: -2.44 0.41 0.94; O 163: 1.78 -1.18 1.71; O 117: -0.98 -2.10 1.64; O 143: 0.02 1.11 2.66; O 101: 1.63 2.48 0.05; O 162: -1.46 -2.25 -1.47; Ga 21: -1.65 1.57 2.08; In 7: 0.08 -0.95 3.12; O 130: 1.22 -2.99 -0.62; O 127: -2.22 0.44 -2.41; O 115: -0.29 2.68 -2.15; In 10: -0.78 -0.98 -3.25; O 112: 3.14 -1.20 -1.15; O 169: -1.29 3.28 1.31; Ga 37: -0.22 -3.64 -1.53; Ga 50: 2.39 -1.20 -2.97", "about_this_form": ["This form came from a search for H on metal, which usually isn't the lowest at this charge: in r²SCAN a hydroxyl beside a metal–metal bond is often lower."], "atoms": [{"line": "O 1s of atom 117", "is": "the most changed O within 4 Å", "neighbours_(and_how_many_O_each_metal_has)": "Zn at 1.92 Å (3 O), In at 1.99 Å (5 O), In at 2.15 Å (6 O)", "from_the_defect_Å": 2.84, "in_the_perfect_film": "Zn at 1.89 Å (4 O), In at 2.01 Å (5 O), In at 2.12 Å (6 O)", "moved_from_there_Å": 0.34, "initial-state_shift_in_r²SCAN_eV": -0.75, "of_which_the_change_from_the_perfect_film_eV": -0.39, "shift_with_the_hole_eV": {"r²SCAN": -0.93, "LAK": -0.94, "HSE06": -0.95}}, {"line": "Zn 2p of atom 69", "is": "the nearest metal to an H on metal", "neighbours": "O at 1.93, 1.99, 2.14 and 2.32 Å; H at 1.65 Å; nearest metal Zn at 2.65 Å", "from_the_defect_Å": 1.65, "in_the_perfect_film": "O at 1.88, 1.92, 1.98 and 2.16 Å; nearest metal Ga at 3.00 Å", "moved_from_there_Å": 0.11, "initial-state_shift_in_r²SCAN_eV": 0.36, "of_which_the_change_from_the_perfect_film_eV": 0.2, "shift_with_the_hole_eV": {"r²SCAN": -0.07, "LAK": -0.09, "HSE06": -0.08}}], "other_atoms_within_4_Å": {"columns": "the atom (and its neighbours), its distance from the defect in Å, its initial-state shift in r²SCAN, and the change in that from the perfect film, in eV", "rows": ["Zn 71 (3 O and 1 H, was 4 O) 1.69 0.16 -0.17", "O 103 (InGa2Zn, was InGaZn) 2.41 0.13 -0.05", "Ga 28 (4 O) 2.62 0.30 0.14", "O 144 (GaZn2) 2.65 -0.69 -0.24", "O 163 (InGaZn) 2.74 -0.67 -0.22", "O 143 (InGa2) 2.88 -0.35 -0.04", "O 101 (In2Ga) 2.97 -0.05 0.00", "O 162 (InGa2Zn) 3.06 0.37 -0.10", "Ga 21 (4 O) 3.08 -0.50 -0.05", "In 7 (6 O) 3.26 -0.62 -0.07", "O 130 (InGaZn) 3.29 -0.10 -0.08", "O 127 (InGa2) 3.30 0.65 0.05", "O 115 (Ga3) 3.44 0.55 0.06", "In 10 (5 O) 3.49 0.53 0.23", "O 112 (InGa2Zn) 3.55 0.18 -0.23", "O 169 (InGa2) 3.75 0.13 0.03", "Ga 37 (4 O) 3.95 -0.19 -0.04", "Ga 50 (5 O, was 4 O) 4.00 0.19 -0.15"]}, "initial-state_shifts_in_r²SCAN_of_the_cell's_102_O": {"mean_change_from_the_perfect_film_of_the_12_within_4_Å_eV": -0.1, "greatest_eV": {"here": 1.22, "at_the_same_sites_in_the_perfect_film": 1.21}, "number_over_+0.8_eV": {"here": 2, "at_the_same_sites_in_the_perfect_film": 3}}, "rough_addition_to_the_shifts_beside_the_defect_if_it_were_alone,_with_no_background_or_free_carriers,_as_a_point_charge_in_the_film's_calculated_static_permittivity_eV": -0.22, "mean_seconds_for_one_hole_on_16_vCPUs,_with_the_last_two_starting_from_r²SCAN's_orbitals": {"the start in PBEsol": 274, "r²SCAN": 552, "LAK": 482, "HSE06": 3208}, "run_times": ["r²SCAN ground state, with core levels and field gradients, in VASP, 2 runs (174 to 175 atoms): 490 to 728 s each on 16 vCPUs (Intel Xeon).", "single points with a core hole in r²SCAN, then LAK, then HSE06, in VASP, 2 runs (175 atoms): 4,482 to 4,552 s each on 16 vCPUs (AMD EPYC, Intel Xeon).", "LAK ground state, with core levels and field gradients, in VASP (175 atoms): 612 s on 16 vCPUs (Intel Xeon).", "HSE06 ground state, with core levels and field gradients, in VASP (175 atoms): 2,444 s on 16 vCPUs (Intel Xeon)."]}